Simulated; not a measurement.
{"step": "Si–H → H in one of that atom's back bonds", "site": "a dangling bond on Si, backed by three Si (a centre of the Pb family)", "place": "0.7 Å into the Si₀.₇₅Ge₀.₂₅ from interface 2, strained Si₀.₇₅Ge₀.₂₅(110) under SiO₂", "stack": "SiO₂ on strained Si₀.₇₅Ge₀.₂₅(110)", "series": ["H that leaves one passivated site, to end in a back bond (at H124, a dangling bond on Si, backed by three Si (a centre of the Pb family)) in a stack of SiO₂ on strained Si₀.₇₅Ge₀.₂₅(110), by the charge", "the step X–H → H in one of that atom's back bonds (X is the site's own atom), at the dangling bonds in a stack of SiO₂ on strained Si₀.₇₅Ge₀.₂₅(110)"], "model": "The clean cell has 231 atoms and is 10.9 × 11.5 Å in the plane. It repeats 19 Å of Si₀.₇₅Ge₀.₂₅ and 12 Å of amorphous SiO₂, with no vacuum. In the plane the Si₀.₇₅Ge₀.₂₅ has r²SCAN's lattice constant of Si (a = 5.444 Å). The alloy has its share of Ge in each plane, at random, but its atoms that bond to the film's anions are all Si, and so are those that bear H. Its band edges are those of a 16-atom cell, which in r²SCAN lay within 0.06 eV (about 10% of the gap) of the mean of six random 64-atom ones. The film is one small, fully bonded network of about 2.3 g/cm³, which stands in for the glass. The channel's atoms with one, two and three bonds to O number 10, 1 and 0 at interface 1, and 10, 0 and 0 at interface 2. The cell has the bonds of a model of SiO₂ on Si(110). That is one of 48 networks that were annealed by switching bonds under a model of springs, with six H atoms on chosen sorts of site. The learned potential PET-MAD relaxed the lowest, and r²SCAN chose among eight for a low energy, a clean gap, a small field in the channel and a usual density. The cell was aged until 47 anneals and pushes with PET-MAD proposed nothing that r²SCAN put 0.01 eV lower. r²SCAN then relaxed its atoms and its period. A real interface has many local structures, and this is only one.", "method": "Plane-wave PAW DFT in our DFT code, with waves that fade out about a cutoff of 510 eV and end at 561, the one k-point (¼, ¼, ¼) and 0.01 eV of Gaussian smearing. A model of springs sketched routes for this step, with its possible partners and the sides from which they meet. PET-MAD and another learned potential followed those, and proposed 4 routes. The meta-GGA r²SCAN took a single point at each one's top, and relaxed the ends of each, with all atoms free in a fixed lattice. It ran a climbing-image nudged elastic band of five inner images on 1 of them. The screened hybrid HSE06 then relaxed that route's ends and band again. The values in the double range-separated hybrid HISS are single points on HSE06's structures. The values in the GGA RPBE are single points on r²SCAN's structures. The periodic images of each stage's fitted dipole are removed by this study's own model of layered dielectrics. Every functional's start, top and end were solved with a search for lower electronic states. This is one step at one site of one model, and another mechanism can be lower. The energies have no vibrations, tunnelling or temperature.", "known_errors": "Against 10 measured activation energies of H₂'s reaction with dangling bonds and of the H's loss, with zero-point terms, HSE06 was 0.35 eV off on average (16% of their size). That missed our marks, but beat predicting no change between like cases. The others' mean misses were: HISS 0.36 eV (17%), r²SCAN 0.39 eV (18%). At the Si and Ge of a channel, its barriers counted from H₂ in the gas were on average 0.33 eV too low (21%), and its energies to free an H atom 0.48 eV too high (18%). Some of the measured barriers count from H₂ dissolved in the oxide, which could move that first error by 0.1 eV (6%) either way. Those are all in Si, SiGe, SiC or SiO₂, and no other material's, passivant's or step's energy was checked. In 162 cases drawn at random, a wider search from another seed found a top over 0.1 eV lower in r²SCAN for 11, by up to 1.05 eV (65% of its barrier). In 124 cases, VASP's r²SCAN barrier on the same structures differed by 0.01 eV on average (0.9%).", "notes": ["In HSE06 and r²SCAN the end lies under 0.03 eV below the top, and so is hardly a minimum."], "conventions": "The reaction energy is the end's less the start's. Each is this route's own local minimum, with the reactants or the products side by side, and their lowest form can lie well under it. Atoms keep their numbers in the clean stack, but for added ones and the site's own H, which follow those, and z runs across the layers. Each near atom is given in one periodic image, so a bond may cross the cell's edge. An IAO charge is an atom's charge in our DFT code's intrinsic atomic orbitals.", "bonds_in_HSE06": {"broken": ["Si8–Si9"], "formed": ["Si9–H232"]}, "barrier_eV": {"HSE06": 1.99, "HISS": 2.16, "r²SCAN": 1.92, "RPBE": 1.85}, "reverse_barrier_eV": {"HSE06": 0.01, "HISS": 0.03, "r²SCAN": 0.0, "RPBE": 0.0}, "reaction_energy_eV": {"HSE06": 1.99, "HISS": 2.14, "r²SCAN": 1.92, "RPBE": 1.85}, "agreement_of_the_functionals": {"spread_of_the_barrier": "0.31 eV, or 16% of HSE06's barrier", "all_give_the_reaction_energy_one_sign": true}, "paths": {"HSE06": {"distance_along_it_angstrom": [0.0, 0.39, 0.84, 1.27, 1.71, 2.13, 2.52], "uncorrected_energy_eV": [0.0, 0.06, 0.35, 0.95, 1.79, 1.99, 1.99], "lengths_angstrom": {"Si8–Si9": [2.35, 2.33, 2.31, 2.37, 2.65, 2.94, 3.13], "Si9–H232": [3.17, 2.99, 2.64, 2.22, 1.89, 1.67, 1.59]}}, "r²SCAN": {"distance_along_it_angstrom": [0.0, 0.41, 0.89, 1.31, 1.79, 2.2, 2.37], "uncorrected_energy_eV": [0.0, 0.07, 0.39, 1.01, 1.8, 1.92, 1.92], "lengths_angstrom": {"Si8–Si9": [2.35, 2.34, 2.32, 2.39, 2.71, 2.99, 3.07], "Si9–H232": [3.17, 2.99, 2.6, 2.18, 1.85, 1.66, 1.62]}}}, "hydrogen's_vibrations_in_r²SCAN": {"moving_atoms_with_all_others_held": ["H232"], "harmonic_modes_per_cm": {"start": [614, 659, 2209], "top": [622, 760, 1805], "end": [581, 730, 1851]}, "note": "The top's unstable mode needs atoms that are held here, so it isn't among these, and the top's zero-point term keeps a mode too many.", "zero_point_energy_to_add_eV": {"barrier": {"H": -0.018, "D": -0.013}, "reverse_barrier": {"H": 0.002, "D": 0.001}, "reaction_energy": {"H": -0.02, "D": -0.014}}}, "rates": {"about": "Estimates as (kT/h) exp(−barrier/kT), with any zero-point term above, and with no entropy or tunnelling. They are for atoms that already lie as at that end, so the supply of a reactant isn't in them. A barrier under 0.15 eV has none, nor has a path with no top between its ends, or an end that is held or that lies over a dip. The isotope ratio is from the harmonic partition functions of the modes above. An error of 0.1 eV is a factor of 18 at 125 °C, and of 6 at 400 °C.", "forward at 125 °C": {"log10_per_second": {"HSE06": -12.0, "HISS": -14.2, "r²SCAN": -11.2, "RPBE": -10.3}, "spread_in_decades": 3.9, "rate_over_that_with_D_for_every_moving_H": 1.2}, "forward at 400 °C": {"log10_per_second": {"HSE06": -1.6, "HISS": -2.9, "r²SCAN": -1.1, "RPBE": -0.6}, "spread_in_decades": 2.3, "rate_over_that_with_D_for_every_moving_H": 1.1}}, "electrons_in_HSE06": {"gap of Si₀.₇₅Ge₀.₂₅, eV": 0.9, "start": {"iao_charges": {"H232": -0.04, "Si8": 0.01, "Si9": 0.55}}, "top": {"iao_charges": {"H232": -0.08, "Si8": -0.06, "Si9": 0.69}, "localised orbitals over the valence edge of Si₀.₇₅Ge₀.₂₅": [{"eV": -0.29, "spin": "both", "filling": 1.0, "largest_shares": {"Si8": 0.23, "Si4": 0.05, "H232": 0.05, "Ge35": 0.05}}]}, "end": {"iao_charges": {"H232": -0.13, "Si8": -0.02, "Si9": 0.74}, "localised orbitals over the valence edge of Si₀.₇₅Ge₀.₂₅": [{"eV": -0.31, "spin": "both", "filling": 1.0, "largest_shares": {"Si8": 0.21, "Si4": 0.06, "Ge35": 0.04, "Si19": 0.04}}]}}, "ends_in_HSE06": {"start": [{"atom": "H232", "bonds_angstrom": {"Si8": 1.48}}, {"atom": "Si8", "bonds_angstrom": {"H232": 1.48, "Si4": 2.34, "Si9": 2.349, "Si19": 2.35}, "bond_angles_degrees": [107.4, 107.6, 107.7, 108.6, 109.6, 115.6]}, {"atom": "Si9", "bonds_angstrom": {"O184": 1.653, "Si7": 2.328, "Si8": 2.349, "Ge17": 2.404}, "bond_angles_degrees": [102.0, 106.7, 110.6, 111.2, 111.9, 114.5]}], "end": [{"atom": "H232", "bonds_angstrom": {"Si9": 1.59, "Si8": 1.619}, "bond_angles_degrees": [153.8]}, {"atom": "Si8", "bonds_angstrom": {"H232": 1.619, "Si4": 2.335, "Si19": 2.347}, "bond_angles_degrees": [100.8, 102.2, 104.3]}, {"atom": "Si9", "bonds_angstrom": {"H232": 1.59, "O184": 1.633, "Si7": 2.32, "Ge17": 2.391}, "bond_angles_degrees": [94.7, 99.7, 107.7, 114.5, 116.9, 120.3]}]}, "near_atoms_in_HSE06_angstrom": {"start": {"H232": [1.05, 1.13, -0.45], "Si8": [0.1, 1.11, 0.69], "Si9": [-1.16, -0.87, 0.63], "O184": [-2.02, -1.09, -0.77], "O192": [-1.38, 1.01, -2.16], "Si7": [0.23, -2.73, 0.64], "O169": [1.36, -0.73, -2.46], "O174": [1.27, -2.62, -0.65], "O200": [3.0, -0.62, -0.44], "Si146": [-2.14, -0.42, -2.23], "Si144": [2.26, -1.62, -1.45], "Si19": [1.36, 1.14, 2.67], "Si4": [-1.13, 3.1, 0.6], "Ge17": [-2.62, -0.82, 2.54], "O216": [-1.83, 3.26, -0.89], "Si18": [1.4, -2.72, 2.68], "Si12": [4.08, -0.73, 0.81], "O219": [3.01, 2.86, -0.5], "O196": [1.25, 3.44, -2.46], "Si135": [2.3, 4.01, -1.37], "Si1": [-1.12, -4.67, 0.51], "Si15": [2.72, 3.03, 2.76], "Si3": [0.27, 4.99, 0.75], "Si6": [4.0, 3.0, 0.83]}, "top, those over 0.1 Å from the start": {"H232": [0.0, 0.0, 0.0], "Si8": [0.52, 1.4, 0.47], "Si9": [-1.21, -0.96, 0.64]}, "end, those over 0.1 Å from the start": {"H232": [-0.21, 0.04, 0.21], "Si8": [0.59, 1.42, 0.42], "Si9": [-1.28, -1.07, 0.61], "O184": [-2.12, -1.17, -0.79]}}, "other_routes_in_r²SCAN": ["Its end relaxed to the start's bonds, or most of the way.", "Its end relaxed to the start's bonds, or most of the way.", "Its end relaxed to the start's bonds, or most of the way."], "run_times": ["r²SCAN relaxation in our DFT code (231 atoms): 51 s on 16 vCPUs (AMD EPYC).", "r²SCAN single point with a search for lower states in our DFT code, 4 runs (231 atoms): 155 to 575 s each on 16 vCPUs (AMD EPYC, Intel Xeon).", "sketches of the reaction's routes from a model of springs: 6 s on 2 vCPUs (AMD EPYC).", "searches for saddles and their ends with a learned potential, and not DFT (231 atoms): 34 s on one shared H100.", "r²SCAN single point in our DFT code, 4 runs (231 atoms): 38 to 55 s each on 16 vCPUs (AMD EPYC, Intel Xeon).", "r²SCAN relaxation of a reaction's end in our DFT code, 8 runs (231 atoms): 70 to 573 s each on 16 vCPUs (AMD EPYC, Intel Xeon).", "search of the reaction's routes with the learned potential PET-MAD (231 atoms): 897 s on 16 vCPUs (AMD EPYC).", "r²SCAN elastic band in our DFT code (231 atoms): 471 s on 16 vCPUs (AMD EPYC).", "HSE06 relaxation in our DFT code (231 atoms): 279 s on 16 vCPUs (AMD EPYC).", "HSE06 single point with a search for lower states in our DFT code (231 atoms): 31 s on one H200.", "HSE06 relaxation of a reaction's end in our DFT code, 2 runs (231 atoms): 541 to 554 s each on 16 vCPUs (Intel Xeon).", "HSE06 elastic band in our DFT code (231 atoms): 1,447 s on 32 vCPUs (AMD EPYC).", "HSE06 single point with a search for lower states in our DFT code, 3 runs (231 atoms): 1,032 to 1,057 s each on 32 vCPUs (Intel Xeon).", "HISS single point with a search for lower states in our DFT code, 3 runs (231 atoms): 576 to 1,598 s each on 32 vCPUs (AMD EPYC, Intel Xeon).", "HISS single point with a search for lower states in our DFT code (231 atoms): 48 s on one H200.", "RPBE single point with a search for lower states in our DFT code, 4 runs (231 atoms): 77 to 116 s each on 16 vCPUs (AMD EPYC, Intel Xeon).", "r²SCAN displacements of hydrogen in our DFT code, 3 runs (231 atoms): 193 to 281 s each on 16 vCPUs (AMD EPYC, Intel Xeon)."]}